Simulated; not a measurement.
{"formula": "RhOF", "space_group": "P2_1", "property": "refractive index and optical absorption", "method": {"name": "r²SCAN by independent particles, moved to HSE06's gap, without excitons, local fields, phonons or spin–orbit coupling", "program": "dft", "known_error": "We have no test on magnets, and in our tests on 54 other crystals with direct gaps over 1.2 eV, it missed the refractive index measured below the gap by 3% on average."}, "notes": ["The onsets share the error of HSE06's gap. In our one test on a magnet of a 4d or 5d metal HSE06's gap was about 2 eV wider than the measured one, and in 44 magnetic insulators of 3d metals it missed by 0.7 eV on average.", "The remaining notes are on the crystal's structure and ground state.", "r²SCAN can choose the wrong magnetic order, or give one to a crystal that really has none."], "caution": "Some of these results are doubtful; see the notes after them.", "values": {"refractive_index_at_long_wavelengths": 3.17, "electronic_permittivity": 10.0, "refractive_index_at_589_nm": 2.9, "refractive_index_at_589_nm_by_polarisation": {"at 33° from c": 2.39, "at 30° from a": 3.54, "along b": 2.83}, "birefringence_at_long_wavelengths": 0.596, "birefringence_at_589_nm": 1.153, "abbe_number": null, "onset_of_direct_absorption_at_1_per_μm_eV": 1.73, "onset_above_band_gap_eV": 0.2, "onset_of_direct_absorption_at_10_per_μm_eV": 1.78, "direct_absorption_at_589_nm_per_μm": 63, "efficiency_of_an_ideal_solar_cell_0.5_μm_thick_by_direct_absorption_percent": 24.6}, "structure": {"cell": {"a": 4.6, "b": 4.698, "c": 6.437, "beta": 93.01}, "sites": [["Rh", "2a", 0.2162, 0, 0.1266], ["Rh", "2a", 0.2793, 0.9336, 0.6228], ["O", "2a", 0.0666, 0.8007, 0.8737], ["O", "2a", 0.4441, 0.1196, 0.3724], ["F", "2a", 0.0215, 0.7553, 0.3945], ["F", "2a", 0.4955, 0.6407, 0.146]], "relaxed_in": "r²SCAN", "starting_structure": "a calculated one from the Open Quantum Materials Database"}, "ground_state": {"method": "r²SCAN", "program": "dft", "energy_above_hull_meV_per_atom": 96, "magnetic_order": "antiferromagnetic", "kind_of_order_is_decided_in_this_method": false}, "notes_on_the_results": {"notes": ["Every transition is moved up by 1.29 eV, which makes the least direct gap 1.66 eV, as in HSE06. The band gap in HSE06 is 1.53 eV, and without phonons nothing is absorbed between the two.", "The transition across r²SCAN's least direct gap is forbidden or nearly so: its Kane energy 2|p|²/m is under 0.01 eV. No transition at that point up to 3.0 eV higher has a mean Kane energy of 1 eV.", "Some polarisation reaches 1 per μm at 1.72 eV, and at 1.84 eV all of them do, a spread of 0.11 eV. The first polarisation lies at 22° from c and the last along b, 90° apart.", "Up to 9 eV, the mean ε₂, smoothed by 0.1 eV, has peaks of 18 at 2.0 eV, 8.8 at 3.8 eV and 4.7 at 8.2 eV.", "Light of 589 nm lies above the direct gap, so the index there is the real part of a complex one, which we haven't tested and which can change fast with the wavelength. The mean index doesn't rise from 656 nm to 486, where it is 5.08 and 3.12, so it has no Abbe number.", "Sunlight (AM1.5G) offers 28.1 mA/cm² above the band gap of 1.53 eV, of which a film 500 nm thick on a mirror, with no reflection at its front, absorbs 21.8 by direct transitions. With only the radiative loss of a perfect absorber with that gap, a film's efficiency would be 24.6%. That is as uncertain as the absorption near the edge.", "The shift exceeds the gap that it corrects, so the strength of the absorption near the edge is uncertain. Where that absorption is strong, the index is uncertain too, even at long wavelengths. In a magnet one shift for all transitions is crude, and those within an ion's own shell, which colour many such crystals, are missing.", "The remaining notes are on the crystal's structure and ground state.", "The crystal's relaxation began in space group P4_12_12 with 12 atoms in the primitive cell, and didn't keep that symmetry.", "Against the structure on which the magnetic orders were first compared, the lowest one's relaxation strains the crystal by up to 3.1% and shifts atoms by up to 0.27 Å.", "Without a U, the gap in r²SCAN of a compound with moments on an open d shell can be several times too narrow.", "The ground state leaves out spin–orbit coupling, which is strong on Rh, and can change or remove the moments, and with them the order and any gap."]}, "run_times": {"this_property": ["HSE06 single point with band energies (24 atoms, 32 k-points, bands at 8 k-points, spin-polarised): 84 s on 16 vCPUs (AMD EPYC).", "r²SCAN single point with independent-particle optics (24 atoms, 400 k-points, 200-point k-mesh for the optics, 224 bands, k·p interpolation between the k-points, spin-polarised): 3.3 min on 16 vCPUs (AMD EPYC).", "r²SCAN single point with independent-particle optics (24 atoms, 400 k-points, 1 k-point for the optics, 68 empty bands, spin-polarised): 2.5 min on 16 vCPUs (AMD EPYC).", "Together these used 1.9 vCPU-hours."]}}